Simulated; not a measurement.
{"material": "amorphous Al₀.₈Zr₀.₂O₁.₁₆N₀.₂₉ on 4H-SiC", "family": "amorphous insulators on GaN and silicon carbide", "design": {"channel": "4H-SiC", "host": "Al", "guest": "Zr", "share": 0.2, "nitrogen": 0.2}, "what": "one cell of amorphous Al₀.₈Zr₀.₂O₁.₁₆N₀.₂₉", "formula": "Al40Zr10N14O59", "method": "Quenched from the melt with the learned potential PET-MAD, which also gave the vibrations, and relaxed with its cell in r²SCAN (our DFT code). The gap with vibrations is from one snapshot, so its difference from the gap at rest is noisy. A gap is at Γ. It passes over one filled level for every 20 anions, and up to as many empty ones that are spread over fewer than ten atoms. The optical permittivity is from r²SCAN in VASP.", "check_against_measurements": {"summary": "Barriers for holes were compared with 18 photoemission values from three groups, mostly of simple oxides on GaN. A change of insulator within one group's values was 0.63 eV off, against 1.03 eV for predicting no change, but among the metal oxides alone it was hardly better than predicting no change. Barriers for electrons failed the same check (1.6 eV off, no better than no change), and oxynitrides, the interface's own dipole and the other properties are unchecked.", "properties": {"barrier for holes": {"bar": "missed, with an error in a change of 0.63 eV, where 0.5 was allowed and predicting no change gives 1.03", "least_change_taken_as_resolved": "0.65 eV"}}, "failed": {"barrier for electrons": "an error in a change of 1.63 eV, against a bar of 0.50 and 1.60 for predicting no change"}}, "known_limit": "Against 12 measured cases on GaN and SiC, ten of this method's conduction edges were within about 0.8 eV, as often high as low. MgO's was about 3 eV too low, and that of an oxide of Al and Ti 1.5 eV too high. So a change in the barrier for electrons between insulators was no better than predicting none.", "caveats": ["By our own rule, a cell is partly crystallised if its cations' strongest Bragg peak is over half a perfect crystal's. Glassy ones have 0.15 to 0.4 of it, and some lie between.", "The hybrid's gaps of these glasses can miss those of real films by about 2 eV either way. Silica's is 9.9 eV against a measured 8.9 (Afanas'ev and Stesmans, 2000), and MgO's barriers on GaN are 2.3 eV for holes and 0.1 for electrons, against a measured 1.2 and 2.8 (Supardan and colleagues, 2019)."], "quench_ps": 14.1, "partly_crystallised": false, "gap_ev": {"r2scan": 3.489, "hse06": 4.351, "dielectric_dependent_pbe0": 5.491, "dielectric_dependent_pbe0_with_vibrations": 5.442}, "cations": {"Al": {"anions_around": 4.125, "median_bond_angstrom": 1.802}, "Zr": {"anions_around": 5.5, "median_bond_angstrom": 2.116}}, "largest_force_left_ev_angstrom": 0.047, "structure_from_learned_potential": {"lattice_angstrom": [[11.595, 0.0, 0.0], [0.0, 11.595, 0.0], [0.0, 0.0, 11.595]], "sites_fractional": [["Al", 0.5142, 0.6586, 0.7826], ["O", 0.4468, 0.0227, 0.4306], ["O", 0.395, 0.7565, 0.801], ["O", 0.3703, 0.1372, 0.2692], ["Al", 0.2168, 0.8225, 0.1379], ["Al", 0.0537, 0.254, 0.9182], ["O", 0.8758, 0.4439, 0.0212], ["Zr", 0.8174, 0.3922, 0.2875], ["Al", 0.6807, 0.5257, 0.528], ["Al", 0.7105, 0.2759, 0.6023], ["Al", 0.813, 0.1404, 0.8235], ["O", 0.4769, 0.3204, 0.3146], ["O", 0.7126, 0.1318, 0.9402], ["O", 0.4873, 0.5927, 0.6432], ["O", 0.2884, 0.2553, 0.1077], ["Al", 0.6642, 0.7576, 0.9783], ["Al", 0.5935, 0.5886, 0.2688], ["O", 0.0306, 0.4966, 0.6078], ["Al", 0.7302, 0.4888, 0.0549], ["Al", 0.1966, 0.4572, 0.8207], ["N", 0.2564, 0.1358, 0.7481], ["Al", 0.7921, 0.0087, 0.0016], ["O", 0.0992, 0.8906, 0.079], ["O", 0.7249, 0.1521, 0.7014], ["O", 0.646, 0.733, 0.229], ["O", 0.9051, 0.2581, 0.8653], ["O", 0.8503, 0.3117, 0.5979], ["Zr", 0.4154, 0.568, 0.0125], ["O", 0.7569, 0.6411, 0.0236], ["O", 0.0155, 0.6417, 0.4092], ["Zr", 0.4705, 0.203, 0.4339], ["O", 0.0788, 0.5507, 0.8327], ["O", 0.2805, 0.7395, 0.0253], ["Al", 0.6896, 0.7933, 0.5324], ["O", 0.1609, 0.2691, 0.3234], ["O", 0.09, 0.349, 0.0324], ["O", 0.1694, 0.0676, 0.4276], ["N", 0.7743, 0.9719, 0.3005], ["O", 0.034, 0.878, 0.3363], ["Al", 0.8311, 0.3977, 0.8793], ["Al", 0.5022, 0.7647, 0.1679], ["N", 0.5367, 0.805, 0.5203], ["N", 0.2726, 0.4349, 0.6805], ["Zr", 0.242, 0.796, 0.7173], ["Al", 0.8972, 0.6947, 0.0732], ["Al", 0.6692, 0.8911, 0.2185], ["Zr", 0.1565, 0.0351, 0.6037], ["Al", 0.4414, 0.2837, 0.1663], ["Al", 0.1838, 0.5287, 0.5704], ["Al", 0.066, 0.2008, 0.4273], ["O", 0.3242, 0.9565, 0.9132], ["O", 0.1237, 0.7611, 0.8586], ["O", 0.8705, 0.0034, 0.862], ["N", 0.8119, 0.5013, 0.4417], ["O", 0.1221, 0.9489, 0.7699], ["Al", 0.0102, 0.4665, 0.0866], ["O", 0.6908, 0.3796, 0.9465], ["O", 0.9748, 0.4487, 0.2311], ["Al", 0.041, 0.7321, 0.2958], ["Al", 0.4429, 0.9236, 0.5485], ["O", 0.9901, 0.342, 0.416], ["N", 0.4417, 0.6228, 0.2119], ["O", 0.5796, 0.5773, 0.4236], ["O", 0.9518, 0.1041, 0.3721], ["Al", 0.4781, 0.6642, 0.5061], ["Al", 0.9247, 0.4183, 0.5291], ["O", 0.9102, 0.7184, 0.73], ["Al", 0.9734, 0.5684, 0.7302], ["Al", 0.1017, 0.4112, 0.3232], ["N", 0.8344, 0.5087, 0.7738], ["O", 0.188, 0.6669, 0.6326], ["O", 0.4093, 0.4214, 0.0973], ["O", 0.6239, 0.4035, 0.6075], ["Zr", 0.4302, 0.1423, 0.7284], ["O", 0.1198, 0.2175, 0.5746], ["Zr", 0.9754, 0.8514, 0.8241], ["O", 0.6572, 0.7221, 0.8224], ["Al", 0.209, 0.0393, 0.863], ["Al", 0.7694, 0.6467, 0.7482], ["N", 0.4908, 0.5206, 0.8569], ["Zr", 0.888, 0.9374, 0.4379], ["Zr", 0.4622, 0.4235, 0.7091], ["O", 0.7102, 0.6558, 0.6088], ["O", 0.7919, 0.2352, 0.2444], ["Al", 0.2143, 0.2778, 0.6784], ["O", 0.5386, 0.2185, 0.0786], ["Al", 0.1453, 0.6393, 0.9494], ["Al", 0.6627, 0.0536, 0.5986], ["O", 0.1931, 0.4842, 0.4246], ["Al", 0.1427, 0.9784, 0.3124], ["N", 0.4111, 0.2518, 0.5968], ["Al", 0.6055, 0.2494, 0.954], ["O", 0.9001, 0.0583, 0.1027], ["O", 0.0306, 0.6154, 0.0506], ["O", 0.7475, 0.9353, 0.5675], ["O", 0.1242, 0.0822, 0.1987], ["Al", 0.2326, 0.1845, 0.2251], ["O", 0.6388, 0.1765, 0.5043], ["O", 0.2715, 0.9153, 0.2525], ["Al", 0.8494, 0.0993, 0.2532], ["O", 0.1932, 0.4672, 0.203], ["O", 0.9047, 0.6996, 0.2263], ["O", 0.5262, 0.014, 0.6513], ["N", 0.2934, 0.9179, 0.6026], ["Al", 0.0498, 0.0301, 0.0788], ["O", 0.8089, 0.7694, 0.438], ["O", 0.5145, 0.2632, 0.823], ["N", 0.25, 0.5143, 0.9601], ["Al", 0.3871, 0.8232, 0.9423], ["O", 0.133, 0.318, 0.8093], ["O", 0.9985, 0.968, 0.5765], ["Al", 0.8685, 0.6418, 0.3825], ["O", 0.3422, 0.6477, 0.4509], ["O", 0.7117, 0.8899, 0.052], ["O", 0.0999, 0.1089, 0.9537], ["Al", 0.4081, 0.9885, 0.2838], ["O", 0.1774, 0.7103, 0.235], ["Zr", 0.291, 0.59, 0.3032], ["Al", 0.2458, 0.3977, 0.0753], ["N", 0.5099, 0.7449, 0.007], ["O", 0.9066, 0.8026, 0.9676], ["N", 0.6918, 0.4828, 0.2042], ["N", 0.5126, 0.9144, 0.2047]]}, "structure_after_r2scan": {"lattice_angstrom": [[11.508, -0.012, -0.266], [-0.012, 11.711, -0.049], [-0.266, -0.049, 11.53]], "sites_fractional": [["Al", 0.5094, 0.6557, 0.7846], ["O", 0.4456, 0.0164, 0.4333], ["O", 0.3906, 0.7522, 0.8042], ["O", 0.3696, 0.1305, 0.2705], ["Al", 0.2095, 0.824, 0.136], ["Al", 0.057, 0.2568, 0.9157], ["O", 0.8789, 0.4496, 0.0229], ["Zr", 0.8189, 0.3946, 0.2847], ["Al", 0.6849, 0.5238, 0.5286], ["Al", 0.7102, 0.2742, 0.5976], ["Al", 0.8131, 0.1402, 0.8276], ["O", 0.4763, 0.315, 0.3176], ["O", 0.7111, 0.13, 0.9393], ["O", 0.487, 0.5882, 0.6441], ["O", 0.2901, 0.2561, 0.1098], ["Al", 0.6625, 0.7551, 0.9792], ["Al", 0.5953, 0.5906, 0.2697], ["O", 0.0299, 0.4967, 0.608], ["Al", 0.7313, 0.4896, 0.0531], ["Al", 0.1971, 0.4581, 0.8187], ["N", 0.2574, 0.1372, 0.753], ["Al", 0.7887, 0.0053, 1.0], ["O", 0.0992, 0.8976, 0.0622], ["O", 0.7262, 0.1554, 0.7009], ["O", 0.6452, 0.7343, 0.2305], ["O", 0.9048, 0.2599, 0.8665], ["O", 0.851, 0.3068, 0.5878], ["Zr", 0.4195, 0.5644, 0.0135], ["O", 0.7555, 0.6393, 0.0245], ["O", 0.0179, 0.6552, 0.4218], ["Zr", 0.4634, 0.197, 0.4341], ["O", 0.0795, 0.5509, 0.831], ["O", 0.2795, 0.7408, 0.0302], ["Al", 0.6908, 0.7942, 0.533], ["O", 0.1643, 0.2691, 0.3228], ["O", 0.0915, 0.352, 0.0309], ["O", 0.1745, 0.0708, 0.4291], ["N", 0.7707, 0.9786, 0.2943], ["O", 0.0318, 0.882, 0.3314], ["Al", 0.8325, 0.3994, 0.8797], ["Al", 0.4983, 0.7618, 0.1688], ["N", 0.536, 0.8031, 0.5278], ["N", 0.2733, 0.4328, 0.6812], ["Zr", 0.2386, 0.7991, 0.719], ["Al", 0.8988, 0.6913, 0.0742], ["Al", 0.6651, 0.8924, 0.2138], ["Zr", 0.1569, 0.037, 0.6046], ["Al", 0.4457, 0.284, 0.166], ["Al", 0.1818, 0.53, 0.5706], ["Al", 0.0691, 0.2004, 0.4245], ["O", 0.3246, 0.9519, 0.9137], ["O", 0.1248, 0.7594, 0.8589], ["O", 0.8692, 0.0028, 0.8647], ["N", 0.815, 0.5023, 0.4412], ["O", 0.1193, 0.9501, 0.771], ["Al", 0.0187, 0.4701, 0.0913], ["O", 0.6939, 0.377, 0.9458], ["O", 0.9764, 0.4532, 0.2336], ["Al", 0.042, 0.7355, 0.3029], ["Al", 0.4423, 0.921, 0.5529], ["O", 0.9937, 0.341, 0.4138], ["N", 0.4398, 0.6221, 0.2123], ["O", 0.5794, 0.577, 0.4241], ["O", 0.9544, 0.1046, 0.3686], ["Al", 0.4801, 0.6626, 0.5084], ["Al", 0.927, 0.4131, 0.5269], ["O", 0.909, 0.718, 0.7356], ["Al", 0.9698, 0.5686, 0.7282], ["Al", 0.1045, 0.4088, 0.3232], ["N", 0.8318, 0.5077, 0.7713], ["O", 0.1924, 0.666, 0.6342], ["O", 0.4123, 0.4199, 0.1005], ["O", 0.6251, 0.4015, 0.6027], ["Zr", 0.4314, 0.1397, 0.7283], ["O", 0.1189, 0.2168, 0.5745], ["Zr", 0.9769, 0.8499, 0.8339], ["O", 0.6537, 0.7196, 0.823], ["Al", 0.2107, 0.0398, 0.8651], ["Al", 0.7672, 0.647, 0.7513], ["N", 0.4912, 0.518, 0.8586], ["Zr", 0.8843, 0.9379, 0.4332], ["Zr", 0.4638, 0.4205, 0.7082], ["O", 0.7133, 0.656, 0.6066], ["O", 0.7983, 0.2395, 0.2341], ["Al", 0.2157, 0.277, 0.6806], ["O", 0.5425, 0.2205, 0.0799], ["Al", 0.147, 0.6385, 0.9498], ["Al", 0.6627, 0.053, 0.5984], ["O", 0.1939, 0.4881, 0.4237], ["Al", 0.1409, 0.9821, 0.3133], ["N", 0.4069, 0.2469, 0.5973], ["Al", 0.6082, 0.2491, 0.9561], ["O", 0.8996, 0.058, 0.101], ["O", 0.0341, 0.617, 0.05], ["O", 0.7481, 0.9372, 0.5642], ["O", 0.1235, 0.0837, 0.1975], ["Al", 0.2338, 0.1849, 0.2242], ["O", 0.6355, 0.1721, 0.5016], ["O", 0.2655, 0.9144, 0.2538], ["Al", 0.8496, 0.1023, 0.2484], ["O", 0.1895, 0.4671, 0.1997], ["O", 0.9069, 0.6961, 0.228], ["O", 0.5299, 0.0128, 0.6556], ["N", 0.2942, 0.9209, 0.6084], ["Al", 0.0485, 0.0349, 0.0727], ["O", 0.8054, 0.7707, 0.4355], ["O", 0.5143, 0.2644, 0.8243], ["N", 0.2519, 0.5147, 0.9618], ["Al", 0.3852, 0.82, 0.947], ["O", 0.1338, 0.3196, 0.8078], ["O", 0.9991, 0.9711, 0.5696], ["Al", 0.8706, 0.6438, 0.3871], ["O", 0.3415, 0.6537, 0.4486], ["O", 0.7062, 0.89, 0.0496], ["O", 0.1014, 0.1134, 0.9515], ["Al", 0.4057, 0.9831, 0.2842], ["O", 0.1725, 0.7128, 0.2342], ["Zr", 0.2896, 0.5939, 0.3006], ["Al", 0.2486, 0.3979, 0.0756], ["N", 0.5094, 0.7386, 0.0084], ["O", 0.9006, 0.8003, 0.9711], ["N", 0.6896, 0.4845, 0.2013], ["N", 0.506, 0.9112, 0.2006]]}, "run_times": ["r²SCAN and HSE06 on the channel's crystal in our DFT code (8 atoms): 8 s on 16 vCPUs (Intel Xeon).", "melt, quench and vibrations of the glass with PET-MAD, 6 runs (123 atoms): 2,378 to 3,156 s each on 4 vCPUs (AMD EPYC).", "r²SCAN relaxation of the glass in our DFT code, 6 runs (123 atoms): 131 to 449 s each on 16 vCPUs (Intel Xeon).", "levels of the glass in our DFT code, once with HSE06 and twice with dielectric-dependent PBE0, 6 runs (123 atoms): 229 to 323 s each on 16 vCPUs (Intel Xeon).", "melt and quench of the insulator on the channel with PET-MAD, 10 runs (292 atoms): 984 to 1,915 s each on 16 vCPUs (AMD EPYC, Intel Xeon).", "r²SCAN relaxation of the stack in our DFT code, 10 runs (388 atoms): 193 to 281 s each on 16 vCPUs (Intel Xeon)."]}